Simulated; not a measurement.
{"formula": "KHgSbBr6", "space_group": "P312", "property": "band gap", "method": {"name": "HSE06, without phonons or spin–orbit coupling, but for the values that name the coupling", "program": "dft", "known_error": "In our tests on 31 oxides and halides of Zn, Cd, Ga, In, Ge, Sn or Sb, HSE06's gap was nearly always narrower than the measured one, by 0.55 eV on average."}, "notes": ["HSE06's band edges were sought on its k-mesh, at points where the ground state's bands lie at or near their edges, and where its own levels pointed to a narrower gap. So a place that symmetry doesn't fix is usually taken from those bands, and is only rough.", "The change that spin–orbit coupling makes to the gap is from HSE06 made self-consistent with it.", "Coordinates of k are in the reciprocal axes of the conventional cell."], "values": {"band_gap_eV": 2.79, "gap_type": "indirect", "valence_top_at": "A", "conduction_bottom_at": "Γ", "least_direct_gap_eV": 3.26, "least_direct_gap_at": "near k = (0.06, 0, 0.11)", "band_gap_with_spin_orbit_eV": 2.76, "least_direct_gap_with_spin_orbit_eV": 3.2}, "structure": {"cell": {"a": 7.234, "c": 6.899}, "sites": [["K", "1a", 0, 0, 0], ["Hg", "1d", "1/3", "2/3", 0.5], ["Sb", "1f", "2/3", "1/3", 0.5], ["Br", "6l", 0.3693, -0.0002, 0.2629]], "relaxed_in": "r²SCAN+rVV10", "starting_structure": "a calculated one from the Alexandria database"}, "ground_state": {"method": "r²SCAN+rVV10", "program": "dft", "energy_above_hull_meV_per_atom": 46, "band_gap_eV": 2.19, "band_gap_with_spin_orbit_eV": 2.16, "magnetic_order": "none"}, "run_times": {"this_property": ["HSE06 single point with band energies, 2 runs (9 atoms): 19 s (12 k-points, bands at 2 k-points) and 83 s (4×4×4 k-mesh, bands at 4 k-points) on 16 vCPUs (Intel Xeon).", "HSE06+SOC single point with band energies (9 atoms, 12 k-points, bands at 2 k-points): 4.3 min on 16 vCPUs (Intel Xeon).", "Together these used 96 vCPU-minutes."]}}